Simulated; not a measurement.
{"formula": "HgGe(PO4)2", "space_group": "C2/m", "property": "refractive index and optical absorption", "method": {"name": "r²SCAN by independent particles, moved to HSE06's gap, without excitons, local fields, phonons or spin–orbit coupling", "program": "dft", "known_error": "In our tests on 54 crystals with direct gaps over 1.2 eV, it missed the refractive index measured below the gap by 3% on average, while Abbe numbers were about a quarter too high, and absorption near the edge was often only half the measured."}, "notes": ["Local fields, which are strong in a molecule or a molecular ion, would lower the index most along its bonds, and can halve the birefringence. If p, d or f levels of Hg form a band edge, spin–orbit coupling mixes them, which can brighten a weak or forbidden transition, though not one that parity forbids, and can shrink the spread between polarisations.", "The remaining notes are on the crystal's structure and ground state.", "The gap in r²SCAN is typically 20 to 30% too narrow, by our tests."], "values": {"refractive_index_at_long_wavelengths": 1.71, "electronic_permittivity": 2.92, "refractive_index_at_589_nm": 1.73, "refractive_index_at_589_nm_by_polarisation": {"along b": 1.68, "at 24° from c": 1.72, "at 31° from a": 1.78}, "birefringence_at_long_wavelengths": 0.095, "birefringence_at_589_nm": 0.103, "abbe_number": 58, "onset_of_direct_absorption_at_1_per_μm_eV": 5.82, "onset_above_band_gap_eV": 1.37, "onset_of_direct_absorption_at_10_per_μm_eV": 6.49, "direct_absorption_at_589_nm_per_μm": 0, "efficiency_of_an_ideal_solar_cell_0.5_μm_thick_by_direct_absorption_percent": 0.0}, "structure": {"cell": {"a": 7.988, "b": 5.127, "c": 7.398, "beta": 96.79}, "sites": [["Hg", "2a", 0, 0, 0], ["Ge", "2c", 0, 0, 0.5], ["P", "4i", 0.3342, 0, 0.2992], ["O", "4i", 0.2192, 0, 0.4483], ["O", "4i", 0.2475, 0, 0.1034], ["O", "8j", 0.0517, 0.2552, 0.682]], "relaxed_in": "r²SCAN", "starting_structure": "a calculated one, made by putting other elements into a structure from the Materials Project or the Crystallography Open Database and relaxing it with the learned potential PET-OMat"}, "ground_state": {"method": "r²SCAN", "program": "dft", "energy_above_hull_meV_per_atom": 0, "magnetic_order": "none"}, "notes_on_the_results": {"notes": ["Every transition is moved up by 1.31 eV, which makes the least direct gap 4.68 eV, as in HSE06. The band gap in HSE06 is 4.45 eV, and without phonons nothing is absorbed between the two.", "The transition across r²SCAN's least direct gap, at Γ, is forbidden or nearly so: its Kane energy 2|p|²/m is under 0.01 eV. The first transition at that point whose mean Kane energy is 1 eV or more lies 1.69 eV higher.", "Direct absorption that is under 1 per μm, but can still matter in a thick piece, begins at the least direct gap of 4.68 eV.", "Some polarisation reaches 1 per μm at 5.58 eV, and at 6.01 eV all of them do, a spread of 0.43 eV. The first polarisation lies along b and the last at 22° from a, 90° apart.", "Up to 12 eV, the mean ε₂, smoothed by 0.1 eV, has peaks of 1.7 at 6.9 eV and 1.5 at 9.2 eV.", "The onsets share the error of HSE06's gap. In our tests on crystals other than halides to which it gave 4 to 6 eV, HSE06 missed 14 measured band gaps by 0.4 eV on average, nearly always too narrow, and 28 edges of absorption by as much, either way."]}, "run_times": {"this_property": ["HSE06 single point with band energies (12 atoms, 36 k-points, bands at 3 k-points): 14 s on 16 vCPUs (Intel Xeon).", "r²SCAN single point with independent-particle optics (12 atoms, 108 k-points, 81 bands, k·p interpolation between the k-points): 51 s on 4 vCPUs (Intel Xeon).", "r²SCAN single point with independent-particle optics (12 atoms, 108 k-points, 1 k-point for the optics, 19 empty bands): 15 s on 4 vCPUs (Intel Xeon).", "Together these used 8.1 vCPU-minutes."]}}